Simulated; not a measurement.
{"formula": "Y2Ni7Sn3", "space_group": "Cmce", "property": "relaxed structure and formation energy", "method": {"name": "r²SCAN", "program": "dft", "known_error": "On magnetic metals in our tests, it missed measured formation enthalpies by 0.08 eV per atom and volumes by 2% on average. Its competing phases and elements may have used any of our builds. Put on one zero, their energies agreed within 0.13 meV per atom in nine of ten, but about one magnetic run in fifty ended in another state."}, "notes": ["A learned potential took the relaxation's first steps, and DFT finished it. No distortion of lower symmetry was looked for, except any that an order of spins or orbitals brings, so the crystal may be unstable against one.", "The values with spin–orbit coupling rest on a further run, with no atom moved and the spins started along c. All the others leave it out.", "The hull is built from a list of measured and predicted phases of these elements, in the same method. Most of those were relaxed by a learned potential and then loosely by DFT, which in a few left the potential's cell as it was.", "In our tests the cohesive energies of 22 transition metals missed by 0.4 eV per atom on average, and a compound carries its elements' errors in proportion.", "The states at the Fermi level are averaged over about 0.1 eV.", "A label such as Y1 counts that element's sites, in the structure's order.", "The formation energy is relative to hcp Y (ferromagnetic in r²SCAN, unlike the real metal; the moments lower that metal by about 40 meV per Y atom), ferromagnetic fcc Ni and grey Sn.", "Our list of phases has no other structure of this formula, so none was compared.", "r²SCAN puts grey tin, the reference for Sn, about 0.1 eV per atom too far below white tin, the metal (against the real difference in Mehl et al., arXiv:2010.07168). So a metal's formation energy can be about 0.1 eV too high for each Sn atom, as our fit to measured intermetallics also finds, with a wide scatter. That changes its energy above the hull only where elemental Sn is a competing phase."], "caution": "Some of these results are doubtful; see the notes after them.", "structure": {"cell": {"a": 8.551, "b": 23.715, "c": 7.482}, "sites": [["Y", "8d", 0.2055, 0, 0], ["Y", "8f", 0, 0.1937, 0.4277], ["Ni", "8f", 0, 0.0442, 0.3455], ["Ni", "8f", 0, 0.1018, 0.0556], ["Ni", "8f", 0, 0.1657, 0.8139], ["Ni", "16g", 0.1497, 0.1968, 0.0803], ["Ni", "16g", 0.2422, 0.1169, 0.5931], ["Sn", "8e", 0.25, 0.1056, 0.25], ["Sn", "8e", 0.25, 0.2813, 0.25], ["Sn", "8f", 0, 0.0637, 0.7]], "relaxed_in": "r²SCAN", "before_relaxation": {"source": "a calculated one from the Materials Project", "space_group": "Cmce", "cell": {"a": 8.639, "b": 23.704, "c": 7.606}, "sites": [["Y", "8d", 0.208, 0, 0], ["Y", "8f", 0, 0.1939, 0.4272], ["Ni", "8f", 0, 0.0469, 0.3496], ["Ni", "8f", 0, 0.1006, 0.055], ["Ni", "8f", 0, 0.1652, 0.8106], ["Ni", "16g", 0.1484, 0.1976, 0.0783], ["Ni", "16g", 0.2405, 0.117, 0.5928], ["Sn", "8e", 0.25, 0.106, 0.25], ["Sn", "8e", 0.25, 0.2813, 0.25], ["Sn", "8f", 0, 0.0623, 0.7021]]}}, "values": {"formation_energy_eV_per_atom": -0.401, "energy_above_hull_meV_per_atom": 11, "cohesive_energy_eV_per_atom": 4.62, "band_gap_eV": 0.0, "states_at_fermi_level_per_eV_per_atom": 0.78, "unenhanced_sommerfeld_coefficient_mJ_per_K2_per_mol_of_atoms": 1.83, "density_g_per_cm3": 8.27, "volume_Å3_per_atom": 15.8, "magnetic_order": "antiferromagnetic", "kind_of_order_is_decided_in_this_method": false, "net_moment_μB_per_formula_unit": 0.0, "formation_energy_with_spin_orbit_eV_per_atom": -0.4, "band_gap_with_spin_orbit_eV": 0.0, "states_at_fermi_level_with_spin_orbit_per_eV_per_atom": 0.78, "dimensions_of_bonding": 3, "is_polar": false, "nearest_neighbours_Å": {"Ni–Ni": 2.35, "Ni–Sn": 2.52, "Y–Ni": 2.89}, "neighbours": {"Y1": "8 Ni at 2.89 to 3.30 Å, 6 Sn (2 at 3.15, 2 at 3.23 and 2 at 3.30 Å) and 1 Y at 3.51 Å", "Y2": "12 Ni at 2.90 to 3.60 Å and 6 Sn (2 at 3.26, 2 at 3.27 and 2 at 3.28 Å) [1 more Sn at 3.69 Å]", "Ni1": "4 Ni (1 at 2.56, 1 at 3.12 and 2 at 3.27 Å), 4 Sn (1 at 2.58, 2 at 2.68 and 1 at 2.69 Å) and 5 Y (2 at 2.96, 2 at 3.30 and 1 at 3.60 Å)", "Ni2": "6 Ni at 2.36 to 2.60 Å, 3 Sn (2 at 2.59 and 1 at 2.81 Å) and 2 Y at 3.01 Å", "Ni3": "7 Ni at 2.36 to 2.89 Å, 3 Sn (2 at 2.53 and 1 at 2.56 Å) and 2 Y at 2.96 and 3.44 Å", "Ni4": "5 Ni (4 at 2.48 to 2.60 and 1 at 3.06 Å), 3 Sn (1 at 2.52, 1 at 2.65 and 1 at 2.67 Å) and 3 Y (1 at 2.90, 1 at 3.00 and 1 at 3.11 Å)", "Ni5": "5 Ni at 2.35 to 2.89 Å, 4 Sn at 2.55 to 2.97 Å and 2 Y at 2.89 and 3.02 Å", "Sn1": "8 Ni at 2.58 to 2.68 Å and 4 Y (2 at 3.15 and 2 at 3.27 Å) [distorted icosahedron]", "Sn2": "8 Ni at 2.52 to 2.69 Å and 4 Y (2 at 3.26 and 2 at 3.28 Å)", "Sn3": "8 Ni at 2.55 to 2.97 Å and 4 Y (2 at 3.23 and 2 at 3.30 Å) [1 more Y at 3.69 Å]"}, "lowest_mixture_of_other_formulas": [{"formula": "YNi5Sn", "space_group": "P6_3/mmc", "share_of_atoms": 0.51, "formation_energy_eV_per_atom": -0.329, "structure_is_by_analogy": true}, {"formula": "YNiSn", "space_group": "Pnma", "share_of_atoms": 0.281, "formation_energy_eV_per_atom": -0.708, "structure_is_from": "the Materials Project"}, {"formula": "Ni3Sn2", "space_group": "Pnma", "share_of_atoms": 0.208, "formation_energy_eV_per_atom": -0.215, "structure_is_from": "the Materials Project"}], "energy_above_that_mixture_meV_per_atom": 11}, "notes_on_the_results": {"notes": ["The relaxed crystal is itself among the listed phases, one from the Materials Project, and the Materials Project or the COD lists a sample in its space group.", "The magnetic order is undecided, since the lowest states are too close to rank with confidence. DFT often gives a metal weak moments that the real one lacks, so this one's may not be real."]}, "run_times": {"relaxation_and_ground_state": ["The learned potential PET-OMat, first guess at the structure, which DFT may not use (48 atoms): 11 s on 4 vCPUs (AMD EPYC).", "r²SCAN single point, 57 runs: from 19 s (48 atoms, 15 k-points, spin-polarised) to 7.9 min (96 atoms, 24 k-points, spin-polarised, light settings) on 16 vCPUs, summing to 2.5 h.", "r²SCAN relaxation (48 atoms, 75 k-points, spin-polarised, 5 steps): 2.5 min on 16 vCPUs (AMD EPYC).", "r²SCAN single point with band energies (96 atoms, 72 k-points, bands at 41 k-points, spin-polarised): 13 min on 16 vCPUs (Intel Xeon).", "r²SCAN single point with density of states (96 atoms, 12 k-points, 96-point k-mesh for the density of states, spin-polarised): 3.9 min on 16 vCPUs (Intel Xeon).", "r²SCAN+SOC single point with density of states (96 atoms, 12 k-points, 96-point k-mesh for the density of states): 24 min on 16 vCPUs (AMD EPYC).", "Together these used 51 vCPU-hours."]}}